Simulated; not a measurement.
{"formula": "RuOF2", "space_group": "Immm", "property": "refractive index and optical absorption", "method": {"name": "r²SCAN+rVV10 by independent particles, moved to HSE06's gap, without excitons, local fields, phonons or spin–orbit coupling", "program": "dft", "known_error": "We have no test on magnets, and in our tests on 54 other crystals with direct gaps over 1.2 eV, it missed the refractive index measured below the gap by 3% on average."}, "notes": ["The onsets share the error of HSE06's gap. In our one test on a magnet of a 4d or 5d metal HSE06's gap was about 2 eV wider than the measured one, and in 44 magnetic insulators of 3d metals it missed by 0.7 eV on average.", "The remaining notes are on the crystal's structure and ground state.", "Without a U, the gap in r²SCAN+rVV10 of a compound with moments on an open d shell can be several times too narrow.", "r²SCAN+rVV10 can choose the wrong magnetic order, or give one to a crystal that really has none."], "caution": "Some of these results are doubtful; see the notes after them.", "structure": {"cell": {"a": 3.139, "b": 3.636, "c": 8.354}, "sites": [["Ru", "2a", 0, 0, 0], ["O", "2d", 0.5, 0, 0.5], ["F", "4j", 0.5, 0, 0.1519]], "relaxed_in": "r²SCAN+rVV10", "starting_structure": "a calculated one from the Open Quantum Materials Database"}, "values": {"refractive_index_at_long_wavelengths": 3.09, "electronic_permittivity": 12.6, "refractive_index_at_589_nm": 4.49, "refractive_index_at_589_nm_by_polarisation": {"along a": 2.03, "along b": 9.65, "along c": 1.8}, "birefringence_at_long_wavelengths": 3.815, "birefringence_at_589_nm": 7.855, "abbe_number": null, "onset_of_direct_absorption_at_1_per_μm_eV": 2.33, "onset_above_band_gap_eV": 0.11, "onset_of_direct_absorption_at_10_per_μm_eV": 2.38, "direct_absorption_at_589_nm_per_μm": 0, "efficiency_of_an_ideal_solar_cell_0.5_μm_thick_by_direct_absorption_percent": 15.7}, "ground_state": {"method": "r²SCAN+rVV10", "program": "dft", "energy_above_hull_meV_per_atom": 32, "magnetic_order": "antiferromagnetic"}, "notes_on_the_results": {"notes": ["Every transition is moved up by 1.46 eV, which makes the least direct gap 2.24 eV, as in HSE06. The band gap in HSE06 is 2.22 eV, and without phonons nothing is absorbed between the two.", "The transition across r²SCAN+rVV10's least direct gap is forbidden or nearly so: its Kane energy 2|p|²/m is under 0.01 eV. The first transition at that point whose mean Kane energy is 1 eV or more lies 0.19 eV higher.", "Some polarisation reaches 1 per μm at 2.30 eV, and at 2.42 eV all of them do, a spread of 0.12 eV. By axis, it is first reached at 2.39 eV along a, 2.30 eV along b and 2.42 eV along c.", "Up to 9 eV, the mean ε₂, smoothed, has peaks of 92 at 2.5 eV, 4.9 at 7.5 eV and 5.7 at 8.6 eV.", "The mean index doesn't rise from 656 nm to 486, where it is 3.95 and 3.69, so it has no Abbe number.", "The mean indices, the absorption, its onsets and the efficiency are from n and k averaged over the three principal polarisations, whose permittivities are the eigenvalues of the complex tensor. The electronic permittivity is the mean of those eigenvalues in the static limit, and so needn't be the mean index squared.", "Sunlight (AM1.5G) offers 10.3 mA/cm² above the band gap of 2.22 eV, of which a film 500 nm thick on a mirror, with no reflection at its front, absorbs 8.9. With only the radiative loss of a perfect absorber with that gap, a film's efficiency would be 15.7%. That is as uncertain as the absorption near the edge.", "Part of the solar current comes from photon energies at which a polarisation has a negative ε₁, and a flat face would reflect over 90% of its light. Leaving those k out would lower the efficiency from 15.7 to 13.9%.", "The shift exceeds the gap that it corrects, so the strength of the absorption near the edge is uncertain. Where that absorption is strong, the index is uncertain too, even at long wavelengths. In a magnet one shift for all transitions is crude, and those within an ion's own shell, which colour many such crystals, are missing. Local fields would lower the index and the absorption most for light polarised perpendicular to its layers. In our tests on four layered semiconductors, that index less the one within the layers was 0.2 to 0.6 too high, so a large birefringence may be half the real one, and a small one many times too small or of the wrong sign.", "The remaining notes are on the crystal's structure and ground state.", "The ground state leaves out spin–orbit coupling, which is strong on Ru, and can change or remove the moments, and with them the order and any gap."]}, "run_times": {"this_property": ["HSE06 single point with band energies (8 atoms, 80 k-points, bands at 7 k-points, spin-polarised): 12 s on 16 vCPUs (AMD EPYC).", "r²SCAN+rVV10 single point with independent-particle optics, 2 runs (8 atoms, 448 k-points, spin-polarised): 14 s (1 k-point for the optics, 21 empty bands) and 6.5 min (33 empty bands) on 16 vCPUs (AMD EPYC).", "Together these used 1.8 vCPU-hours."]}}